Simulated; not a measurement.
{"formula": "KDyS2", "space_group": "R-3m", "property": "point defect", "of": {"defect": "K on Dy's site"}, "method": {"name": "r²SCAN+rVV10 supercell at one k-point, searched from several starting structures in PBEsol, corrected for its size, and set against HSE06's band edges", "program": "VASP 6.6.1, with our DFT code for the band edges and the permittivity, and pydefect 0.10.1 for the correction", "known_error": "This sort of defect wasn't checked systematically, but donors' levels deeper than 0.1 eV were 0.4 eV from measured ones on average, and anion vacancies' 0.6 eV, and localised holes were up to 0.8 eV too deep; formation energies were 0.5 eV off for Schottky and Frenkel pairs, nearly all in halides, and a like calculation of neutral oxygen vacancies was 0.8 eV off."}, "notes": ["Charges from 0 to −2 were calculated, in a supercell of 48 atoms whose images lie 11.1 Å apart. There, at one mean-value k-point, away from Γ, VASP relaxed nine defect structures with PBEsol, and then, with r²SCAN+rVV10, the best at each charge that the defect held. A relaxation stops, often at its first step in the second functional, once it is predicted to gain under 4 meV more in the first or 8 meV in the second, and that gain is counted. One that runs out of steps may have up to 50 meV left. The size correction (after Kumagai and Oba) uses a static permittivity of 6.9 to 13.2 by axis.", "The remaining notes are on the crystal's structure and ground state.", "Dy is calculated as trivalent, with its 4f electrons held in the core, so their moment and levels are left out. Its PAW file is pslibrary's, regenerated with an added f projector that was set by agreement with VASP.", "The gap in r²SCAN+rVV10 is usually too narrow, but the 4f levels that are left out, above all Pr's and Tb's, can really lie inside a wide gap, and make the real one narrower still."], "caution": "Some of these results are doubtful; see the notes after them.", "values": {"host_band_gap_eV": 3.22, "stable_charges": [0, -1, -2], "further_charges_may_be_stable": true, "transition_levels": [{"charges": "0/-1", "above_valence_band_eV": null, "below_conduction_band_eV": null}, {"charges": "-1/-2", "above_valence_band_eV": 0.95, "below_conduction_band_eV": 2.27, "kind": "hole localised at the defect"}], "formation_energy_with_fermi_level_at_valence_band_top_eV": {"0": null, "-1": 3.06, "-2": 4.01}, "formation_energy_with_fermi_level_in_mid_gap_eV": 0.79, "growth_for_these_energies": {"favours_the_defect": "most", "chemical_potentials_from_elements_at_0_K_eV": {"K": -1.58, "Dy": -5.93}, "in_equilibrium_with": ["solid K₂S₂ from the Materials Project"]}, "opposite_growth": {"chemical_potentials_from_elements_at_0_K_eV": {"K": 0.0, "Dy": -0.5}, "in_equilibrium_with": ["solid DyS from the Materials Project"], "adds_to_formation_energy_eV": 3.85}, "unpaired_electrons_outside_4f_shells": {"-1": 1, "-2": 0}, "capture_of_a_carrier": {"charge_before": -1, "captures": "electron", "zero_phonon_line_eV": 2.26, "relaxation_energy_eV": 0.53, "mean_phonon_energy_meV": 23, "huang_rhys_factor": 23.3, "classical_barrier_to_nonradiative_capture_eV": 1.41, "emission_peak_if_radiative_eV": 1.73, "emission_width_at_300_K_eV": 0.4}}, "structure": {"cell": {"a": 4.016, "c": 21.791}, "sites": [["K", "3a", 0, 0, 0], ["Dy", "3b", 0, 0, 0.5], ["S", "6c", 0, 0, 0.2347]], "relaxed_in": "r²SCAN+rVV10", "starting_structure": "a measured one from the Crystallography Open Database"}, "ground_state": {"method": "r²SCAN+rVV10", "program": "our DFT code", "energy_above_hull_meV_per_atom": 0, "magnetic_order_without_4f_moments": "none"}, "notes_on_the_results": {"notes": ["Aligned by the mean electrostatic potential, HSE06's valence-band top lies 0.36 eV below r²SCAN+rVV10's, and its conduction-band bottom 0.22 eV above r²SCAN+rVV10's, whose gap is 2.64 eV with the supercell's settings. The 4f electrons of Dy are held in the core, so any band edge, level or trapping that they would bring is left out. Unless it is said below, a deep level stays put while those edges move, so its depth changes by that edge's shift.", "The level (0/−1) isn't given: a further hole may well be held like the one before it, but this method can't show how deeply. At the level (−1/−2) the hole is localised on a single S (one with 2 Dy and 4 K neighbours). Its energy is taken from the orbital that it empties, in the distorted cell with that orbital filled, since r²SCAN would spread it out, and moves with the valence-band top from r²SCAN to HSE06. It isn't known whether the defect can turn positive.", "At a charge of −2, it has 6 S at 3.01 Å, where Dy had 6 S at 2.75 Å. At a charge of −1 the defect has the localised hole. 60% of its orbital is on one S. The S's 2 bonds to Dy, of 2.70 Å, lengthen by between 0.11 and 0.14 Å, and its 4 bonds to K, of 3.00 to 3.18 Å, lengthen by between 0.02 and 0.10 Å.", "At a charge of 0 it or the atoms near it can rearrange, but the best such structure that was found misses being stable by 0.50 eV where it comes nearest: it has 6 S at 2.80 to 3.03 Å, where Dy had 6 S at 2.75 Å, and lies 0.5 Å off the site, and 2 S atoms have moved 0.8 Å off their sites, and two S have formed a bond of 2.18 Å.", "At a charge of −1 the defect can capture an electron from the conduction-band bottom, which frees 2.26 eV. The atoms then move, by 3.2 amu^½ Å in mass-weighted distance, and give 0.53 eV to phonons, so the emission peaks at 1.73 eV. Of that relaxation, 0.23 eV is the correction for the cell's size, mostly for the ions' polarisation beyond it. The motion and its forces are only those within the cell. By the forces that set off that motion, the phonons' mean energy is 23 meV, and so the Huang–Rhys factor is 23. That makes the band 0.26 eV wide at half its height in the cold, and 0.40 eV at 300 K. The two states' parabolas cross 1.4 eV up, which is the classical barrier to capture without light. Any error in HSE06's gap passes into these energies. Stiff modes rule the phonons' mean energy, so the Huang–Rhys factor is a lower bound. In our tests in GaN, this method's emission peaks were 0.15 to 0.9 eV too low.", "These further numbers aren't settled. By r²SCAN+rVV10's own states, at 0 and −2, without the trapped one, (0/−2) lies 0.27 eV above the valence-band top.", "These numbers aren't settled, and are only for information. With the Fermi level at the valence-band top, the formation energy came out at 2.96 eV or less at a charge of 0. A bound isn't a run's energy, but that of the next charge with a weakly bound carrier added.", "With the Fermi level less than 1.21 eV below the conduction-band bottom its energy is below zero, so it would form until it had pushed the Fermi level back.", "Only the nearest neighbours are listed, so longer bonds may be left out. HSE06 often makes so wide a gap too narrow, by a few tenths of an eV or, in the widest, by over 2 eV, so levels may lie further from one edge or both than is given, and one just inside the true gap may be missed. The edges' error also passes into the formation energies of charged states, and of those with a shallow or localised carrier.", "The remaining notes are on the crystal's structure and ground state.", "Learned potentials relaxed some other structures of this formula and put them higher, and DFT didn't calculate them, so one may still be lower."]}, "run_times": {"this_property": ["Our DFT code, r²SCAN single point, 2 runs (4 atoms): 6 s (108 k-points) and 8 s (400 k-points) on 4 vCPUs (AMD EPYC).", "Our DFT code, r²SCAN single point with band energies, 3 runs (4 atoms): from 6 s (108 k-points, bands at 8 k-points) to 8 s (108 k-points, bands at 68 k-points) on 4 vCPUs (AMD EPYC), summing to 20 s.", "Our DFT code, HSE06 single point (4 atoms, 108 k-points): 11 s on 16 vCPUs (AMD EPYC).", "Our DFT code, r²SCAN DFPT Γ-point phonons, permittivity and Born charges with their ground state (4 atoms, 108 k-points, 256-point k-mesh for the field's response in a reduced basis, 400-point k-mesh for the sum of the electric susceptibility): 2.8 min on 4 vCPUs (AMD EPYC).", "pydefect, finite-size charge corrections, 13 runs: 2 to 3 s each on 4 vCPUs (AMD EPYC), summing to 30 s.", "Its runs, timed or not, include those on the perfect crystal, and any on an element, but not those behind its hull of competing phases."]}}